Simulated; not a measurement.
{"formula": "Ag6Mo10O33", "space_group": "P-1", "property": "point defect", "of": {"defect": "Sr on Ag's site", "site": ["Ag", "2i", 0.1606, 0.478, 0.2098]}, "method": {"name": "HSE06 supercell at one k-point, with the atoms held where r²SCAN left them after a search in PBEsol, and corrected for its size", "program": "VASP 6.6.1, with our DFT code for the band gap and the permittivities, and pydefect 0.10.1 for the correction"}, "notes": ["Only the nearest neighbours are listed, so longer bonds may be left out.", "In such a compound of Mo, HSE06's gap may be too wide as well as too narrow, and the levels' depths err with it.", "The remaining notes are on the crystal's structure and ground state.", "r²SCAN puts Cu's and Ag's filled d levels too high, so such a compound's gap is typically 0.8 to 1.5 eV too narrow, and can close."], "caution": "Some of these results are doubtful; see the notes after them.", "values": {"host_band_gap_eV": 3.12, "stable_charges": [1, 0], "further_charges_may_be_stable": true, "transition_levels": [{"charges": "+1/0", "above_valence_band_eV": 2.65, "below_conduction_band_eV": 0.47}]}, "structure": {"cell": {"a": 7.527, "b": 8.18, "c": 11.269, "alpha": 83.68, "beta": 77.36, "gamma": 74.75}, "sites": [["Ag", "2i", 0.1606, 0.478, 0.2098], ["Ag", "2i", 0.347, 0.0146, 0.2474], ["Ag", "2i", 0.494, 0.4472, 0.7621], ["Mo", "2i", 0.0678, 0.7647, 0.5074], ["Mo", "2i", 0.1505, 0.2041, 0.97], ["Mo", "2i", 0.182, -0.0007, 0.6842], ["Mo", "2i", 0.2904, 0.797, 0.9836], ["Mo", "2i", 0.4348, 0.2281, 0.4922], ["O", "1a", 0, 0, 0], ["O", "2i", 0.0302, 0.0115, 0.3764], ["O", "2i", 0.0373, 0.6201, 0.6264], ["O", "2i", 0.0993, 0.1713, 0.7742], ["O", "2i", 0.1054, 0.6686, 0.0218], ["O", "2i", 0.1787, 0.2122, 0.1181], ["O", "2i", 0.1778, 0.6512, 0.3814], ["O", "2i", 0.1864, 0.1756, 0.5188], ["O", "2i", 0.215, 0.8273, 0.7879], ["O", "2i", 0.2574, 0.3539, 0.8887], ["O", "2i", 0.2937, 0.8242, 0.5303], ["O", "2i", 0.327, 0.8006, 0.1301], ["O", "2i", 0.3484, 0.0065, 0.9208], ["O", "2i", 0.3915, 0.3826, 0.5917], ["O", "2i", 0.4049, 0.3306, 0.3531], ["O", "2i", 0.4432, 0.0148, 0.6216], ["O", "2i", 0.4839, 0.6509, 0.9147]], "relaxed_in": "r²SCAN", "starting_structure": "a calculated one from the Materials Project"}, "ground_state": {"method": "r²SCAN", "program": "our DFT code", "energy_above_hull_meV_per_atom": 15, "magnetic_order": "none"}, "notes_on_the_results": {"notes": ["Charges from +1 to −1 were calculated, in a supercell of 98 atoms whose images lie 9.5 Å apart. There, at one mean-value k-point, away from Γ, VASP relaxed 15 defect structures with PBEsol, and then, with r²SCAN, the best at each charge that the defect held. A relaxation stops, often at its first step in the second functional, once it is predicted to gain under 4 meV more in the first or 8 meV in the second, and that gain is counted. One that runs out of steps may have up to 50 meV left. The size correction (after Kumagai and Oba) uses a static permittivity of 12 to 30 by axis. Of three sites it is on the one that is lowest at a charge of +1, by 0.40 and 0.52 eV in PBEsol. Its other charges were started only there, and on another site its levels may differ.", "VASP then ran HSE06 on two of the defect's structures and on the perfect cell, with the atoms held. Those are the states that were stable in r²SCAN or might become so, and the hybrid hasn't tested any other charge. The valence-band top is the perfect cell's highest level, moved by r²SCAN's step from its k-point to the true top, and the gap of 3.1 eV is HSE06's by our DFT code.", "As the Fermi level rises through the gap, the defect's charge goes from +1 to 0. (+1/0) lies 2.65 eV above the valence-band top and 0.47 eV below the conduction-band bottom. No negative state was found to be stable in the gap (but no starting structure put a second electron into the first one's distortion).", "Counting from the valence-band top, the study from r²SCAN's energies, in the same gap, has (+1/0) at 2.42 eV. That study's energy at a charge of 0 isn't plain r²SCAN's, whose self-interaction tends to spread a carrier. The trapped electron's energy is taken from its orbital, as calculated in the same structure without that carrier.", "At a charge of +1, it has 8 O at 2.50 to 2.93 Å, where Ag had 7 O at 2.32 to 3.02 Å, and lies 0.3 Å off the site, and one Ag atom has moved 1.7 Å away from the defect's site. At a charge of 0, with one unpaired electron and 69% of the atoms' spin on one Mo, it has 8 O at 2.49 to 2.94 Å, where Ag had 7 O at 2.32 to 3.02 Å, and lies 0.3 Å off the site, and one Ag atom has moved 1.3 Å away from the defect's site.", "At a charge of 0, HSE06 leaves a force of 1.0 eV/Å, net of any in the perfect cell, on an atom, so that state might gain up to some tenths of an eV by relaxing. With self-interaction taken out, the study in r²SCAN traps an electron 0.70 eV from the conduction-band bottom, at a charge of 0. Methods can differ by half an eV or more on such a carrier, even on one structure.", "At a charge of −1 the extra electrons spread widely from each of the search's usual starting structures that settled in PBEsol, whose conduction band lies too low. So four distorted starting structures were relaxed again at a k-point where that band lies 0.09 eV higher. None gave a settled structure with those electrons localised in the gap. A DX centre isn't ruled out."], "on_the_method": {"known_error": "Twenty donors' levels were 0.13 eV from measured ones on average, but the eight deeper than 0.1 eV were 0.3 off and the worst 1.2."}}, "run_times": {"this_property": ["Our DFT code, r²SCAN single point (49 atoms, 18 k-points): 11 s on 16 vCPUs (AMD EPYC).", "Our DFT code, HSE06 single point with band energies (49 atoms, 18 k-points, bands at 4 k-points): 8.1 min on 32 vCPUs (AMD EPYC).", "Our DFT code, r²SCAN single point with band energies (49 atoms, 32 k-points, bands at 4 k-points): 18 s on 16 vCPUs (AMD EPYC).", "Our DFT code, r²SCAN DFPT Γ-point phonons, permittivity and Born charges with their ground state (49 atoms, 32 k-points, further k-points of its own for the field's response): 8.8 min on 16 vCPUs (AMD EPYC).", "Our DFT code, r²SCAN DFPT Γ-point phonons with their ground state (49 atoms, 96 k-points): 34 min on 16 vCPUs (AMD EPYC).", "pydefect, finite-size charge corrections, 23 runs: 2 to 7 s each on 4 vCPUs, summing to 86 s.", "Its runs, timed or not, include those on the perfect crystal, and the semilocal search for the defect's structures."]}}